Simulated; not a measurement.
{"formula": "Ta2WMo3", "space_group": "Cmmm", "property": "optical response and colour of a metal", "method": {"name": "r²SCAN", "program": "dft", "known_error": "In our tests on 21 metals, its reflectance near 633 nm missed the measured one by 4 percentage points in the median, but by 19 to 28 in copper, TiN and AuAl₂, and in an earlier test by 38 in VN."}, "notes": ["The spectrum is that of independent particles, without local fields or spin–orbit coupling. The free electrons' damping isn't calculated, but taken as 0.1 eV. The transitions between bands are smeared by 0.1 eV, and their lifetimes, which would smooth peaks and dips, are left out.", "A reflectance is a flat surface's at normal incidence, and the colour is that of its mirror reflection in daylight. They and ε are means over polarisations. The film is free-standing and has that mean ε, and the sunlight is AM1.5G. The sphere is far smaller than the wavelength, and a value for a range is a mean over photon energy. The dip is the lowest clear local minimum from 390 to 750 nm, and its place is only rough.", "The lowest plasmon is taken as the first energy at which ε₁ rises through zero with an ε₂ under 2, or under 5 if that zero is sharp. The strongest peak of energy loss can lie far higher. Over 8 eV ε₁ often grazes zero, so the plasmon can be many eV wide, and another zero could have counted. Its energy hasn't been tested against measurement."], "structure": {"cell": {"a": 4.52, "b": 13.562, "c": 6.397}, "sites": [["Ta", "2a", 0, 0, 0], ["Ta", "2d", 0, 0, 0.5], ["Ta", "4i", 0, 0.3331, 0], ["W", "4j", 0, 0.3333, 0.5], ["Mo", "4l", 0, 0.5, 0.2529], ["Mo", "8n", 0, 0.1679, 0.254]], "relaxed_in": "r²SCAN", "starting_structure": "a calculated one from the Alexandria database"}, "values": {"unscreened_plasma_energy_of_free_electrons_eV": 7.31, "least_unscreened_plasma_energy_over_polarisations_eV": 7.11, "polarisation_of_plasmon_and_onset": "none, as they are those of the mean ε", "lowest_plasmon_eV": 11.82, "interband_onset_eV": null, "reflectance_percent": {"450 nm": 53, "550 nm": 51, "633 nm": 56, "650 nm": 58}, "permittivity_at_633_nm": {"ε1": -2.8, "ε2": 20}, "dip_in_reflectance": {"wavelength_nm": 520, "reflectance_percent": 51}, "interband_ε2": {"0.5 eV": 27, "0.75 eV": 30, "1 eV": 28, "1.25 eV": 32, "1.5 eV": 32, "2 eV": 19, "3 eV": 21, "5 eV": 19}, "plasmonic_quality_−ε1/ε2_at_633_nm": 0.14, "colour_CIELAB": {"L*": 77, "a*": 3, "b*": 0, "C*": 3}, "sunlight_absorbed_by_an_opaque_piece_percent": 36, "daylight_through_a_10_nm_film_percent": 23, "width_of_hyperbolic_range_eV": 0.0, "absorption_of_a_small_sphere_in_water_um2_per_um3": {"400 to 700 nm": 12, "700 to 1350 nm": 4.2}, "mean_interband_ε2_from_800_to_2500_nm": 30}, "ground_state": {"method": "r²SCAN", "program": "dft", "energy_above_hull_meV_per_atom": 4, "magnetic_order": "none"}, "notes_on_the_results": {"notes": ["The free electrons' plasma energy is 7.31 eV (7.3 along a, 7.1 along b and 7.5 along c). The mean ε₁ first rises through zero at 2.10 eV, but with an ε₂ of 19 that is too damped to count as a plasmon. The lowest zero that is sharp, or has little loss, is the plasmon at 11.82 eV.", "The mean ε₂ of the transitions between bands is already over 1 at 0.3 eV, the lowest energy that is looked at, so no onset is given. A clear window, in which it stays under 1 just above the plasmon, is looked for only where the plasmon lies under 5 eV.", "The absorption of a small sphere of it in water has no strong, clear peak between 0.5 and 5 eV, but rises to 27 μm² per μm³ by 5 eV. The sphere's plasmon needs ε₁ near −3.5 and a small ε₂."]}, "run_times": {"this_property": ["r²SCAN single point with independent-particle optics (12 atoms, 320 k-points, 80-point k-mesh for the optics, 203 bands, k·p interpolation between the k-points): 3.6 min on 4 vCPUs (AMD EPYC)."]}}